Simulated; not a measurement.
{"formula": "Ni2P2O7", "space_group": "P2_1/c", "property": "relaxed structure and formation energy", "method": {"name": "r²SCAN+U (U = 2.4 eV on Ni)", "program": "dft", "known_error": "On oxides and halides with a U in our tests, it missed measured formation enthalpies by 0.03 eV per atom and volumes by 1% on average. Its competing phases and elements may have used one too. Put on one zero, their energies agreed within 0.13 meV per atom in nine of ten, but about one magnetic run in fifty ended in another state."}, "notes": ["A learned potential took the relaxation's first steps, and DFT finished it. No distortion of lower symmetry was looked for, except any that an order of spins or orbitals brings, so the crystal may be unstable against one.", "The hull is built from a list of measured and predicted phases of these elements, in the same method. Most of those were relaxed by a learned potential and then loosely by DFT, which in a few left the potential's cell as it was.", "The energies of the metals with a U, and of O₂, F₂ and Cl₂, each have a shift that is fitted to measured formation enthalpies.", "A label such as O1 counts that element's sites, in the structure's order.", "The formation energy is relative to Ni's fitted energy, black P (measured enthalpies usually start from red P or else from white P, which lies higher) and O₂'s fitted energy.", "In our tests on oxides of divalent Mn or Ni, the gap in r²SCAN with a U was mostly too narrow, by up to 1.8 eV.", "r²SCAN+U can choose the wrong magnetic order, or give one to a crystal that really has none."], "structure": {"cell": {"a": 4.474, "b": 9.902, "c": 5.209, "beta": 97.39}, "sites": [["Ni", "4e", 0.4031, 0.1565, 0.5818], ["P", "4e", 0.1426, 0.6119, 0.3428], ["O", "2a", 0, 0, 0], ["O", "4e", 0.1165, 0.2046, 0.2605], ["O", "4e", 0.2864, 0.5425, 0.1271], ["O", "4e", 0.3817, 0.6788, 0.5369]], "relaxed_in": "r²SCAN+U (U = 2.4 eV on Ni)", "before_relaxation": {"source": "a measured one from the Crystallography Open Database", "space_group": "P2_1/c", "cell": {"a": 4.475, "b": 9.913, "c": 5.212, "beta": 97.46}, "sites": [["Ni", "4e", 0.4034, 0.1566, 0.5841], ["P", "4e", 0.1421, 0.6113, 0.3431], ["O", "2a", 0, 0, 0], ["O", "4e", 0.1177, 0.2037, 0.2618], ["O", "4e", 0.2868, 0.5415, 0.1287], ["O", "4e", 0.3806, 0.6793, 0.5365]]}}, "values": {"formation_energy_eV_per_atom": -2.1, "energy_above_hull_meV_per_atom": 0, "band_gap_eV": 4.2, "gap_is_direct": false, "least_direct_gap_eV": 4.25, "density_g_per_cm3": 4.23, "volume_Å3_per_atom": 10.4, "magnetic_order": "antiferromagnetic", "kind_of_order_is_decided_in_this_method": true, "net_moment_μB_per_formula_unit": 0.0, "dimensions_of_bonding": 3, "is_polar": false, "nearest_neighbours_Å": {"P–O": 1.52, "Ni–O": 2.03}, "neighbours": {"Ni": "6 O at 2.03 to 2.19 Å [NiO₆ octahedron, angles 75 to 113°]", "P": "4 O (1 at 1.52, 2 at 1.53 and 1 at 1.56 Å)", "O1": "2 P at 1.56 Å (180° apart)", "O2": "1 P at 1.52 Å and 2 Ni at 2.03 and 2.17 Å", "O3": "1 P at 1.53 Å and 2 Ni at 2.06 and 2.19 Å", "O4": "1 P at 1.53 Å and 2 Ni at 2.03 and 2.10 Å"}, "shortest_distances_of_other_pairs_Å": {"Ni–Ni": 3.2}, "lowest_mixture_of_other_formulas": [{"formula": "Ni3(PO4)2", "space_group": "P2_1/c", "share_of_atoms": 0.591, "formation_energy_eV_per_atom": -1.996, "structure_is_from": "the Materials Project"}, {"formula": "NiP2O6", "space_group": "C2/c", "share_of_atoms": 0.409, "formation_energy_eV_per_atom": -2.218, "structure_is_from": "our own calculations"}], "energy_above_that_mixture_meV_per_atom": -12}, "measured": ["Measured at an unlisted temperature: a = 4.475 Å, b = 9.913 Å, c = 5.212 Å and β = 97.46° (Masse et al., Materials Research Bulletin, 1979; COD 1007247). The relaxed volume is 0.2% smaller. In the measured cell, the relaxed fractional coordinates put every atom within 0.02 Å of its measured place.", "Measured on Ni2P2O7 (β, C2/m): density 4.1698 g/cm³ (single crystal, 853 K, X-ray density, high-temperature Weissenberg X-ray).", "Measured: volume 10.42 Å³/atom (diffraction).", "Measured: volume 10.71 Å³/atom (diffraction)."], "notes_on_the_results": {"notes": ["Through its 6 O, Ni shares edges with 3 Ni, and corners with 6 P. Through its 4 O, P shares corners with 6 Ni and 1 P (P–O–P 180°).", "Another structure of this formula, one from the Materials Project in space group C2/m, lies 10 meV per atom above the crystal.", "The relaxed crystal is itself among the listed phases, one from the Materials Project, and the Materials Project or the COD lists a sample in its space group.", "Occupations of the d shells' natural orbitals, out of 1 for each spin, with U = 2.4 eV on Ni: Ni, majority 1.00 × 5 and minority 1.00 × 3, 0.12, 0.10.", "The band gap is indirect, from the zone-boundary point k = (0.5, 0, 0) to Γ. The least direct gap lies at a point near k = (0.38, 0.03, −0.3). Here k is in the reciprocal axes of the conventional cell."]}, "run_times": {"relaxation_and_ground_state": ["The learned potential PET-OMat, first guess at the structure, which DFT may not use (22 atoms): 12 s on 4 vCPUs (Intel Xeon).", "r²SCAN+U single point, 9 runs (22 atoms): from 14 s (48 k-points, light settings) to 90 s (168 k-points, spin-polarised) on 4 vCPUs, summing to 5.3 min.", "r²SCAN+U single point, 11 runs (spin-polarised): from 7 s (22 atoms, 48 k-points, light settings) to 42 s (22 atoms, 168 k-points) on 16 vCPUs (AMD EPYC), summing to 2.4 min.", "r²SCAN+U relaxation (22 atoms, 48 k-points, spin-polarised, 6 steps): 73 s on 4 vCPUs (Intel Xeon Platinum 8259CL).", "r²SCAN+U single point with band energies (22 atoms, 168 k-points, bands at 110 k-points, spin-polarised): 40 s on 16 vCPUs (AMD EPYC).", "r²SCAN+U single point with band energies, 2 runs (22 atoms, 168 k-points, spin-polarised): 90 s (bands at 50 k-points) and 2.3 min (bands at 15 k-points) on 4 vCPUs.", "Together these used 91 vCPU-minutes."]}}